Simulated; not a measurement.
{"formula": "PbZrO3", "space_group": "Pbam", "property": "a dopant's or impurity's charge states, levels and formation energy", "of": {"defect": "Mo on Zr's site"}, "series": ["Guests on Zr's site in PbZrO3 (Pbam)", "Mo on Zr's site in different crystals"], "results": {"r²SCAN": {"method": {"name": "r²SCAN supercell at one k-point, searched from several starting structures in PBEsol, corrected for its size, and set against HSE06's band edges, with the energies of the states that are stable or nearly so from a larger supercell of 160 atoms", "program": "VASP 6.6.1 for the supercells and the alignment of the band edges, and our DFT code for the host's permittivities, gap in HSE06 and competing phases, with our own scripts for the search, the relaxations and the size correction", "known_error": "As it's run here, against 33 measured levels of 4d and 5d metals on a site (21 in Si or Ge), this method was 0.18 eV off on average, or 14% of the gap (35% at worst), and mostly too high, where guessing mid-gap is 26% off. Any that it didn't find in the gap (5) count as at its edge. That passed our mark. The tests of the method as it's run here weren't blind: the calculation, and our rules for which values count, were refined after results on those cases had been seen, though nothing was fitted to them. Formation energies were checked only for 8 interstitial 3d metals in Si, and were 0.43 eV (16%) from measured ones on average, and mostly too low.", "formation_energies": "They are VASP's, all lowered by 0.03 eV, which is our DFT code's difference from it on single points at a charge of +2, each with its own elements. That is because VASP's PAW files here are lighter."}, "values": {"host_band_gap_in_HSE06_eV": 3.85, "stable_charges": [2, 1, 0, -1, -4], "further_charges_may_be_stable": true, "transition_levels": [{"charges": "+2/+1", "above_valence_band_eV": 2.23, "below_conduction_band_eV": 1.63}, {"charges": "+1/0", "above_valence_band_eV": 2.55, "below_conduction_band_eV": 1.3}, {"charges": "0/-1", "above_valence_band_eV": 2.73, "below_conduction_band_eV": 1.12}, {"charges": "-1/-4", "above_valence_band_eV": 3.75, "below_conduction_band_eV": 0.1}], "formation_energy_with_fermi_level_at_valence_band_top_eV": {"+2": -3.75, "+1": -1.52, "0": 1.03, "-1": 3.77, "-2": 7.71, "-3": 11.26, "-4": 15.01}, "formation_energy_with_fermi_level_in_mid_gap_eV": 0.1, "growth_for_these_energies": {"favours_the_defect": "most", "chemical_potentials_from_elements_at_0_K_eV": {"Mo": -1.9, "Zr": -6.26}, "in_equilibrium_with": ["the phases into which the crystal would decompose, in its place", "elemental Pb", "solid PbO from the Materials Project", "solid Pb₂MoO₅ from the Materials Project", "solid ZrO₂ from the Materials Project"]}, "unpaired_electrons": {"+2": 0, "+1": 1, "0": 2, "-1": 3, "-4": null}, "capture_of_a_carrier": {"charge_before": 1, "captures": "hole", "zero_phonon_line_eV": 2.23, "relaxation_energy_eV": 0.9, "mean_phonon_energy_meV": 73, "huang_rhys_factor": null, "classical_barrier_to_nonradiative_capture_eV": 0.5, "emission_peak_if_radiative_eV": 1.33, "emission_width_at_300_K_eV": 0.64}}, "bader_charges": {"method": "Bader's partition of r²SCAN's density in our DFT code, on VASP's structures and spins, in units of e. They are usually much smaller than formal charges.", "by_the_cell's_charge": {"+2": {"guest": 2.86, "atom_that_it_replaces": 2.67, "nearest_neighbours": [{"element": "O", "count": 6, "mean_charge": -1.21, "in_the_perfect_crystal": -1.35}]}, "+1": {"guest": 2.61, "atom_that_it_replaces": 2.67, "nearest_neighbours": [{"element": "O", "count": 6, "mean_charge": -1.25, "in_the_perfect_crystal": -1.35}]}, "0": {"guest": 2.31, "atom_that_it_replaces": 2.67, "nearest_neighbours": [{"element": "O", "count": 6, "mean_charge": -1.29, "in_the_perfect_crystal": -1.35}]}, "−1": {"guest": 1.95, "atom_that_it_replaces": 2.67, "nearest_neighbours": [{"element": "O", "count": 6, "mean_charge": -1.31, "in_the_perfect_crystal": -1.35}]}, "−4": {"guest": 1.74, "atom_that_it_replaces": 2.67, "nearest_neighbours": [{"element": "O", "count": 6, "mean_charge": -1.32, "in_the_perfect_crystal": -1.35}]}}}, "second_code": {"method": "Our DFT code repeated the stable states in r²SCAN as single points on VASP's structures and spins, with its own PAW files and its own energies of the elements. It then searched each for a lower electronic state, with the spin free and the atoms held. The structures, the band edges, any change in a larger supercell and any hydrogen-like estimate are taken from the first calculation, so those aren't checked.", "levels_above_valence_band": {"(+2/+1)": {"VASP_eV": 2.23, "dft_eV": 2.23, "difference_as_percent_of_the_gap": -0.1}, "(+1/0)": {"VASP_eV": 2.55, "dft_eV": 2.54, "difference_as_percent_of_the_gap": -0.5}, "(0/−1)": {"VASP_eV": 2.73, "dft_eV": 2.71, "difference_as_percent_of_the_gap": -0.6}, "(−1/−4)": {"VASP_eV": 3.75, "dft_eV": 3.75, "difference_as_percent_of_the_gap": 0.0}}, "formation_energy_from_the_elements_in_mid_gap": {"VASP_eV": 4.49, "dft_eV": 4.46, "difference_as_percent": -0.7}, "search_by_charge": {"+2": "It found no state more than 0.05 eV lower.", "+1": "It found no state more than 0.05 eV lower.", "0": "It found no state more than 0.05 eV lower.", "−1": "It found no state more than 0.05 eV lower.", "−4": "It found no state more than 0.05 eV lower."}}, "g0w0": {"method": "Our DFT code ran G₀W₀ from r²SCAN, without spin–orbit coupling, on the host's own cell, with a k-mesh of 3×2×2, and on the defect's closed shells, with the supercell's 80 sites and one k-point. A closed shell's quasiparticle gives the level with the atoms held, and our own code corrects that for the cell's size, taking its charge as a point. VASP's energy of the relaxation that follows is added where an electron leaves, and subtracted where one arrives. A level that takes several electrons at once is the mean of its steps. These levels weren't converged in the cell's size or checked against measurements, and a d or f level can depend strongly on the functional from which G₀W₀ starts.", "host's_gap_eV": 4.21, "levels": {"(+2/+1)": {"r²SCAN's_level_as_percent_of_HSE06's_gap": 58, "G₀W₀'s_level_above_its_valence_band_eV": 2.29, "as_percent_of_its_gap": 54, "steps": [{"from_charge": 2, "to_charge": 1, "G₀W₀'s_level_with_the_atoms_held_eV": 3.3, "r²SCAN's_relaxation_energy_eV": 0.97, "change_in_a_larger_supercell_eV": -0.04}]}}}}, "HSE06": {"method": {"name": "HSE06 supercell at one k-point, with the atoms relaxed from where r²SCAN left them after a search in PBEsol, and corrected for its size, with r²SCAN's changes of energy in a larger supercell of 160 atoms", "program": "Our DFT code, after the semilocal runs in VASP 6.6.1, with our own scripts for the search, the relaxations and the size correction", "known_error": "As it's run here, against 33 measured levels of 4d and 5d metals on a site (21 in Si or Ge), this method was 0.12 eV off on average, or 10% of the gap (32% at worst), and mostly too high, where guessing mid-gap is 26% off. Any that it didn't find in the gap (6) count as at its edge. That passed our mark. The tests of the method as it's run here weren't blind: the calculation, and our rules for which values count, were refined after results on those cases had been seen, though nothing was fitted to them."}, "values": {"host_band_gap_eV": 3.93, "stable_charges": [2, 1, 0, -1, -3], "transition_levels": [{"charges": "+2/+1", "above_valence_band_eV": 2.02, "below_conduction_band_eV": 1.9}, {"charges": "+1/0", "above_valence_band_eV": 2.44, "below_conduction_band_eV": 1.49}, {"charges": "0/-1", "above_valence_band_eV": 2.62, "below_conduction_band_eV": 1.31}, {"charges": "-1/-3", "above_valence_band_eV": 3.72, "below_conduction_band_eV": 0.21}], "capture_of_a_carrier": {"charge_before": 1, "captures": "hole", "zero_phonon_line_eV": 2.02, "relaxation_energy_eV": 1.0, "mean_phonon_energy_meV": 72, "huang_rhys_factor": null, "classical_barrier_to_nonradiative_capture_eV": 0.26, "emission_peak_if_radiative_eV": 1.02, "emission_width_at_300_K_eV": 0.67}, "further_charges_may_be_stable": true}}, "DD-RSH-CAM": {"method": {"name": "DD-RSH-CAM supercell at one k-point, with the atoms relaxed from where r²SCAN left them after a search in PBEsol, and corrected for its size, with r²SCAN's changes of energy in a larger supercell of 160 atoms", "program": "Our DFT code, after the semilocal runs in VASP 6.6.1, with our own scripts for the search, the relaxations and the size correction", "known_error": "As it's run here, against 31 measured levels of 4d and 5d metals on a site (21 in Si or Ge), this method was 0.17 eV off on average, or 13% of the gap (32% at worst), and mostly too high, where guessing mid-gap is 25% off. Any that it didn't find in the gap (6) count as at its edge. That passed our mark. It gave no value for 2 more. The tests of the method as it's run here weren't blind: the calculation, and our rules for which values count, were refined after results on those cases had been seen, though nothing was fitted to them."}, "values": {"stable_charges": null, "transition_levels": null}}}, "agreement": "The functionals r²SCAN and HSE06 agree that this defect can turn positive (a donor level) or negative (an acceptor level), but not on its charges: in r²SCAN it is stable at a charge of +2, +1, 0, −1 and −4; in HSE06 at +2, +1, 0, −1 and −3. A level counts here however deep it is, and needn't dope the crystal. Further charges may be stable in each. The defect has no settled list of charges in DD-RSH-CAM. Of the levels that can be compared, (+2/+1) differs most: r²SCAN and HSE06 put it 58% and 51% of the way up their gaps, and differ by 7% of the gap. Levels that aren't settled in DD-RSH-CAM are left out of this comparison, and may differ more. These results aren't independent: the hybrids start from r²SCAN's structures and spins, or from each other's, and try no other charge, and r²SCAN takes HSE06's band edges.", "formation_energy_from_the_elements_in_mid_gap": {"about": "The guest comes from its element at 0 K, and any atom that it replaces returns to its own, so no compound limits their chemical potentials. The Fermi level is in the middle of HSE06's gap, and each method has its own lowest charge there. The elements have r²SCAN's structures and magnetic orders in each method, but for weak moments and moves worth under 0.05 eV, and any change that r²SCAN found in a larger supercell is added in each. Unless it's noted otherwise, the r²SCAN and rev-vdW-DF2 values are VASP's, shifted by our DFT code's difference from it on single points in r²SCAN. The HSE06 value comes from the same code and supercells as its levels, with no dispersion forces. The rev-vdW-DF2 value comes from single points in VASP on r²SCAN's structures and spins, at each charge within 0.5 eV of the lowest in r²SCAN. HSE06's and rev-vdW-DF2's formation energies haven't been checked against measurements. HSE06's value rests on elemental Mo and Zr, and a hybrid is poorly suited to a metal with partly filled d bands.", "r²SCAN": {"program": "VASP, shifted towards our DFT code", "charge": 2, "energy_eV": 4.46}, "HSE06": {"program": "our DFT code", "charge": 2, "energy_eV": 4.83, "by_charge_with_fermi_level_at_valence_band_top_eV": {"+2": 0.91, "+1": 2.93, "0": 5.37, "−1": 7.99, "−3": 15.42}}, "rev-vdW-DF2": {"program": "VASP, shifted towards our DFT code", "charge": 2, "energy_eV": 4.3}, "agreement": {"on_the_sign": "they agree", "spread_eV": 0.53, "spread_as_percent_of_the_mean_size": 12}}, "explaining_quantities": {"about": "These are for the first supercell, and the charges that came out stable, except those whose energy is only an estimate. Each functional relaxes from the last one's structure, and stops once it's predicted to gain under 8 meV more (16 in r²SCAN, after its first step), so distances may be a few hundredths of an Å off its own minimum, or still the last one's. One k-point can split bonds that should be equal, by as much as 6% for a soft centre in a narrow gap, and so a splitting of that size doesn't show a real distortion. A guest's move off its site may be false too. Orbitals are Kohn–Sham ones at the supercell's one k-point, which misses the band edges, and count from that functional's own valence-band top with no correction for the cell's charge, so they aren't transition levels. The nearest atoms needn't all be bonded.", "host_band_edges_on_r²SCAN's_structure_with_the_mean_potentials_aligned": {"r²SCAN": {"valence_band_top_eV": 0.0, "conduction_band_bottom_eV": 3.27}, "HSE06": {"valence_band_top_eV": -0.44, "conduction_band_bottom_eV": 3.41}}, "host_static_permittivity_in_r²SCAN_principal_values": [45.6, 101.4, 156.6], "r²SCAN": {"moments_and_shares": "within VASP's atomic spheres", "nearest_atoms_of_the_replaced_atom_Å": {"O": [2.05, 2.06, 2.1, 2.11, 2.16, 2.21]}, "by_charge": {"+2": {"nearest_atoms_Å": {"O": [1.83, 1.85, 1.9, 1.97, 1.98, 2.19]}, "guest_off_its_site_Å": 0.07, "largest_move_of_a_host_atom_Å": 0.24, "the_cell's_moment_μB": 0, "highest_filled_orbital": {"eV": -0.28, "percent_on_the_guest": 0}, "lowest_empty_orbital": {"eV": 2.31, "percent_on_the_guest": 69}}, "+1": {"nearest_atoms_Å": {"O": [1.83, 1.99, 2.0, 2.01, 2.05, 2.1]}, "guest_off_its_site_Å": 0.03, "largest_move_of_a_host_atom_Å": 0.25, "the_cell's_moment_μB": 1, "moment_on_the_guest_μB": 0.82, "highest_filled_orbital": {"eV": 1.53, "percent_on_the_guest": 69}, "lowest_empty_orbital": {"eV": 2.45, "percent_on_the_guest": 70}}, "0": {"nearest_atoms_Å": {"O": [1.97, 2.02, 2.05, 2.08, 2.09, 2.13]}, "guest_off_its_site_Å": 0.05, "largest_move_of_a_host_atom_Å": 0.15, "the_cell's_moment_μB": 2, "moment_on_the_guest_μB": 1.62, "highest_filled_orbital": {"eV": 1.81, "percent_on_the_guest": 72}, "lowest_empty_orbital": {"eV": 2.51, "percent_on_the_guest": 75}}, "-1": {"nearest_atoms_Å": {"O": [2.1, 2.11, 2.11, 2.13, 2.13, 2.15]}, "guest_off_its_site_Å": 0.05, "largest_move_of_a_host_atom_Å": 0.14, "the_cell's_moment_μB": 3, "moment_on_the_guest_μB": 2.42, "highest_filled_orbital": {"eV": 2.05, "percent_on_the_guest": 77}, "lowest_empty_orbital": {"eV": 3.85, "percent_on_the_guest": 1}}, "-4": {"is_settled": false, "nearest_atoms_Å": {"O": [2.08, 2.11, 2.13, 2.16, 2.21, 2.29]}, "guest_off_its_site_Å": 0.02, "largest_move_of_a_host_atom_Å": 0.99, "the_cell's_moment_μB": 2, "moment_on_the_guest_μB": 1.92, "highest_filled_orbital": {"eV": 2.51, "percent_on_the_guest": 28}, "lowest_empty_orbital": {"eV": 3.64, "percent_on_the_guest": 10}}}}, "HSE06": {"moments_and_shares": "Hirshfeld's and Voronoi's, in our DFT code", "nearest_atoms_of_the_replaced_atom_Å": {"O": [2.03, 2.05, 2.09, 2.11, 2.16, 2.22]}, "by_charge": {"+2": {"nearest_atoms_Å": {"O": [1.8, 1.83, 1.88, 1.97, 1.98, 2.23]}, "guest_off_its_site_Å": 0.08, "largest_move_of_a_host_atom_Å": 0.27, "the_cell's_moment_μB": 0, "highest_filled_orbital": {"eV": -0.35, "percent_on_the_guest": 0}, "lowest_empty_orbital": {"eV": 3.11, "percent_on_the_guest": 53}}, "+1": {"nearest_atoms_Å": {"O": [1.8, 1.98, 1.98, 2.0, 2.04, 2.11]}, "guest_off_its_site_Å": 0.05, "largest_move_of_a_host_atom_Å": 0.29, "the_cell's_moment_μB": 1, "moment_on_the_guest_μB": 0.79, "highest_filled_orbital": {"eV": 1.13, "percent_on_the_guest": 53}, "lowest_empty_orbital": {"eV": 3.42, "percent_on_the_guest": 53}}, "0": {"nearest_atoms_Å": {"O": [1.95, 2.01, 2.04, 2.08, 2.08, 2.13]}, "guest_off_its_site_Å": 0.07, "largest_move_of_a_host_atom_Å": 0.14, "the_cell's_moment_μB": 2, "moment_on_the_guest_μB": 1.56, "highest_filled_orbital": {"eV": 1.54, "percent_on_the_guest": 56}, "lowest_empty_orbital": {"eV": 3.54, "percent_on_the_guest": 58}}, "-1": {"nearest_atoms_Å": {"O": [2.1, 2.1, 2.12, 2.12, 2.12, 2.15]}, "guest_off_its_site_Å": 0.07, "largest_move_of_a_host_atom_Å": 0.14, "the_cell's_moment_μB": 3, "moment_on_the_guest_μB": 2.37, "highest_filled_orbital": {"eV": 1.8, "percent_on_the_guest": 62}, "lowest_empty_orbital": {"eV": 4.52, "percent_on_the_guest": 0}}, "-3": {"nearest_atoms_Å": {"O": [2.07, 2.1, 2.1, 2.13, 2.14, 2.21]}, "guest_off_its_site_Å": 0.08, "largest_move_of_a_host_atom_Å": 1.15, "the_cell's_moment_μB": 3, "moment_on_the_guest_μB": 2.32, "highest_filled_orbital": {"eV": 2.67, "percent_on_the_guest": 7}, "lowest_empty_orbital": {"eV": 4.33, "percent_on_the_guest": 7}}}}, "DD-RSH-CAM": {"moments_and_shares": "Hirshfeld's and Voronoi's, in our DFT code", "nearest_atoms_of_the_replaced_atom_Å": {"O": [2.01, 2.05, 2.09, 2.1, 2.13, 2.25]}, "by_charge": {"+2": {"is_settled": false, "nearest_atoms_Å": {"O": [1.75, 1.8, 1.83, 1.88, 2.07, 2.34]}, "guest_off_its_site_Å": 0.12, "largest_move_of_a_host_atom_Å": 0.54, "the_cell's_moment_μB": 0, "highest_filled_orbital": {"eV": -0.48, "percent_on_the_guest": 0}, "lowest_empty_orbital": {"eV": 3.88, "percent_on_the_guest": 51}}, "+1": {"is_settled": false, "nearest_atoms_Å": {"O": [1.78, 1.96, 1.97, 2.0, 2.05, 2.13]}, "guest_off_its_site_Å": 0.09, "largest_move_of_a_host_atom_Å": 0.34, "the_cell's_moment_μB": 1, "moment_on_the_guest_μB": 0.82, "highest_filled_orbital": {"eV": 0.66, "percent_on_the_guest": 50}, "lowest_empty_orbital": {"eV": 4.08, "percent_on_the_guest": 52}}, "0": {"is_settled": false, "nearest_atoms_Å": {"O": [1.95, 2.02, 2.05, 2.05, 2.06, 2.12]}, "guest_off_its_site_Å": 0.1, "largest_move_of_a_host_atom_Å": 0.15, "the_cell's_moment_μB": 2, "moment_on_the_guest_μB": 1.6, "highest_filled_orbital": {"eV": 1.21, "percent_on_the_guest": 54}, "lowest_empty_orbital": {"eV": 4.11, "percent_on_the_guest": 58}}, "-1": {"is_settled": false, "nearest_atoms_Å": {"O": [2.1, 2.1, 2.12, 2.12, 2.12, 2.15]}, "guest_off_its_site_Å": 0.1, "largest_move_of_a_host_atom_Å": 0.17, "the_cell's_moment_μB": 3, "moment_on_the_guest_μB": 2.43, "highest_filled_orbital": {"eV": 1.43, "percent_on_the_guest": 61}, "lowest_empty_orbital": {"eV": 4.99, "percent_on_the_guest": 0}}, "-3": {"is_settled": false, "nearest_atoms_Å": {"O": [2.07, 2.09, 2.11, 2.13, 2.14, 2.2]}, "guest_off_its_site_Å": 0.1, "largest_move_of_a_host_atom_Å": 1.04, "the_cell's_moment_μB": 3, "moment_on_the_guest_μB": 2.39, "highest_filled_orbital": {"eV": 2.74, "percent_on_the_guest": 3}, "lowest_empty_orbital": {"eV": 4.88, "percent_on_the_guest": 3}}}}}, "structure": {"host": {"relaxed_in": "r²SCAN", "relaxed_by": "our DFT code", "cell": {"a": 5.916, "b": 11.826, "c": 8.22}, "sites": [["Pb", "4g", 0.2027, 0.1301, 0], ["Pb", "4h", 0.1936, 0.1242, 0.5], ["Zr", "8i", 0.2397, 0.3762, 0.2504], ["O", "4e", 0, 0, 0.2963], ["O", "4f", 0, 0.5, 0.2687], ["O", "4g", 0.1987, 0.9032, 0], ["O", "4h", 0.2235, 0.8446, 0.5], ["O", "8i", 0.0328, 0.2382, 0.2205]], "starting_structure": "a measured one from the Crystallography Open Database"}, "defect_in_r²SCAN": {"supercell_vectors_Å": [[-5.916, 0.0, 8.22], [5.916, 0.0, 8.22], [0.0, 11.826, 0.0]], "the_16_nearest_atoms_from_the_guest_by_charge_Å": {"+2": [["O", -1.3, 1.29, 0.06], ["O", -1.1, -1.46, -0.25], ["O", 0.15, -0.31, 1.86], ["O", 0.32, 0.18, -1.94], ["O", 1.48, 1.3, 0.22], ["O", 1.68, -1.39, -0.18], ["Pb", 2.78, -0.11, -1.99], ["Pb", 2.77, -0.08, 2.05], ["Pb", 0.41, 2.94, 2.12], ["Pb", -0.16, -2.99, -2.09], ["Pb", 0.36, 2.98, -2.08], ["Pb", -0.24, -3.08, 2.08], ["Pb", -3.14, -0.14, -2.09], ["Pb", -3.21, -0.1, 2.05], ["Zr", 0.03, -0.05, 4.1], ["Zr", -2.89, 2.93, -0.04]], "+1": [["O", -1.17, -1.38, -0.21], ["O", 1.41, 1.39, 0.27], ["O", -1.38, 1.45, 0.11], ["O", 0.09, -0.23, 2.0], ["O", 0.28, 0.31, -2.0], ["O", 1.62, -1.33, -0.17], ["Pb", 2.7, -0.03, -2.03], ["Pb", 2.66, -0.04, 2.12], ["Pb", 0.33, 2.9, 2.04], ["Pb", -0.21, -2.95, -2.11], ["Pb", 0.28, 2.99, -2.05], ["Pb", -0.3, -2.99, 2.13], ["Pb", -3.19, -0.05, -2.05], ["Pb", -3.24, -0.03, 2.03], ["Zr", -2.84, 2.9, -0.01], ["Zr", -0.05, 0.02, 4.1]], "0": [["O", -1.28, -1.48, -0.24], ["O", 0.09, -0.24, 2.0], ["O", 0.27, 0.32, -2.0], ["O", 1.44, 1.46, 0.3], ["O", -1.46, 1.48, 0.12], ["O", 1.62, -1.37, -0.19], ["Pb", 2.68, -0.02, -2.02], ["Pb", 2.64, 0.0, 2.08], ["Pb", -0.23, -2.85, -2.01], ["Pb", 0.3, 2.86, 1.99], ["Pb", -0.31, -2.96, 2.09], ["Pb", 0.27, 3.0, -2.04], ["Pb", -3.17, -0.03, -2.02], ["Pb", -3.23, 0.01, 2.0], ["Zr", -2.86, 2.92, 0.0], ["Zr", -0.04, 0.04, 4.11]], "-1": [["O", -1.47, 1.5, 0.14], ["O", 0.09, -0.31, 2.08], ["O", -1.33, -1.63, -0.24], ["O", 0.26, 0.29, -2.09], ["O", 1.48, 1.5, 0.33], ["O", 1.62, -1.4, -0.2], ["Pb", 2.59, -0.02, 2.07], ["Pb", 2.64, -0.04, -2.03], ["Pb", -0.25, -2.79, -2.01], ["Pb", 0.29, 2.83, 1.99], ["Pb", -0.33, -2.9, 2.02], ["Pb", 0.28, 2.96, -2.02], ["Pb", -3.16, -0.04, -2.01], ["Pb", -3.22, -0.01, 1.99], ["Zr", -2.86, 2.91, 0.0], ["Zr", -0.05, 0.01, 4.11]], "-4, not settled": [["O", -1.41, 1.52, -0.06], ["O", 0.34, 0.25, -2.06], ["O", 1.47, 1.5, 0.34], ["O", -1.52, -1.44, -0.52], ["O", -0.63, 0.16, 2.11], ["O", 1.74, -1.43, -0.41], ["Pb", 0.21, -2.22, 1.84], ["Pb", 2.61, -0.1, 1.93], ["Pb", -0.19, -2.71, -2.08], ["Pb", 0.26, 2.87, -1.89], ["Pb", 0.13, 2.71, 2.13], ["Pb", 2.72, -0.11, -2.14], ["Pb", -3.08, -0.07, -1.92], ["Pb", -3.06, 0.05, 2.0], ["Zr", -2.85, 2.94, -0.05], ["Zr", 0.08, -0.02, 4.11]]}}}, "notes": {"on all the methods": ["The perfect crystal gains by a distortion that a defect or a carrier set off in another calculation, so it is probably unstable at 0 K. These numbers count from the undistorted form, and a state whose cell has taken up that distortion comes out too low.", "Charges from +2 to −4 were calculated, in a supercell of 80 atoms whose images lie 10.1 Å apart. There, at one mean-value k-point, away from Γ, VASP relaxed 139 defect structures with PBEsol, and then, with r²SCAN, the best at each charge that the defect held. A relaxation stops, often at its first step in the second functional, once it is predicted to gain under 4 meV more in the first or 8 meV in the second (16 after its first step), and that gain is counted. One that runs out of steps may have up to 50 meV left. The size correction (after Kumagai and Oba) uses a static permittivity of 46 to 157 by axis. Of the structures in PBEsol, 60 began from random distortions, at charges of +2, +1, 0, −1, −2, −3 and −4. Where PBEsol left other forms near the best there, the lowest few were relaxed in r²SCAN too. Last, eight in PBEsol began from the best structure of a nearby charge. That stage found no clearly lower state that is counted. Since the first supercell's size can decide between close structures, two more of them, at charges of −3 and −4, were relaxed in r²SCAN in a larger one too. So was one that came of relaxing a winner's structure at a nearby charge in the first supercell, at a charge of −4. For the charge −3 such a structure lies 0.11 eV (3% of HSE06's gap) below the earlier choice there, and 0.09 eV above it in the first supercell. It takes that one's place in both cells, in another spin that lowers it further in the first. A structure that was replaced didn't go on to the hybrids, in which it could be the lower.", "Every value leaves out spin–orbit coupling, which in r²SCAN narrows the host's gap by 0.29 eV (9%).", "The host was relaxed with its symmetry kept. On a coarser k-mesh that both codes took, VASP's gap with the supercell's PAW files differs from our DFT code's in HSE06 by +0.016 eV (+0.4%), and in DD-RSH-CAM by +0.048 eV (+1.1%). The conduction-band bottom is set by our DFT code's gap, so depths below it from VASP's cells would change by as much against VASP's own.", "DD-RSH-CAM's share of exact exchange comes from the electronic permittivity in r²SCAN, and wasn't made self-consistent. Fitted to the screening in the random-phase approximation on r²SCAN's bands, its inverse range is 1.36 Å⁻¹.", "The search can still miss a lower structure. In 91 settled defects of a random sample, twelve further random starting structures at each charge that they held lowered the least energy at some Fermi level by over 0.1 eV in 11, in r²SCAN's first supercell. The median of those falls was 0.4 eV (17% of the gap), and the largest 1.9 eV. Counting unstable charges too, 27 of 424 states fell by over 0.1 eV. This record's values include no such further random structures.", "To scale any error here, 0.1 eV is 2.6% of this crystal's gap in HSE06. The tests and other runs of ours that the methods' notes cite mostly used earlier builds of the programs."], "on r²SCAN": ["Aligned by the mean electrostatic potential, HSE06's valence-band top lies 0.45 eV below r²SCAN's, and its conduction-band bottom 0.14 eV above r²SCAN's, whose gap is 3.27 eV with the supercell's settings. Unless it is said below, a deep level stays put while those edges move, so its depth changes by that edge's shift.", "With r²SCAN, VASP also relaxed the states that are stable or nearly so in a larger supercell, of 160 atoms whose images lie 14.4 Å apart, and corrected them likewise. That changed their energies by +0.06 eV at +2, +0.02 eV at +1, +0.02 eV at 0, +0.01 eV at −1, −0.01 eV at −2, −0.03 eV at −3 and −0.07 eV at −4. The results include those changes, while the structures and the relaxation that follows a capture are the first cell's. Any other charge takes the change of the nearest one that was repeated, or of that one's earlier structure where the larger cell chose another. Counting from the valence-band top, and with the structures that the larger cell chose, the first cell alone gave (+2/+1) at 2.26 eV; (+1/0) at 2.56 eV; (0/−1) at 2.74 eV; (−1/−3) at 3.77 eV; (−3/−4) at 3.79 eV.", "The level (−1/−4) takes more than one electron at once (negative U), and there the charge −2 lies 0.20 eV higher and −3 lies 0.00 eV higher.", "At a charge of +2, it has 6 O at 1.83 to 2.19 Å, where Zr had 6 O at 2.04 to 2.21 Å. At a charge of +1, with one unpaired electron and 80% of the atoms' spin on one Mo, it has 6 O at 1.83 to 2.10 Å, where Zr had 6 O at 2.04 to 2.21 Å. At a charge of 0, with two unpaired electrons and 89% of the atoms' spin on one Mo, it has 6 O at 1.97 to 2.13 Å, where Zr had 6 O at 2.04 to 2.21 Å. At a charge of −1, with three unpaired electrons and 89% of the atoms' spin on one Mo, it has 6 O at 2.10 to 2.15 Å, where Zr had 6 O at 2.04 to 2.21 Å. At a charge of −4, with two unpaired electrons and 85% of the atoms' spin on one Mo, it has 6 O at 2.08 to 2.29 Å, where Zr had 6 O at 2.04 to 2.21 Å, and one O atom has moved 1.0 Å off its site.", "These energies put the crystal 34 meV per atom above its competing phases of other formulas, so it is taken as level with them, which narrows the chemical potentials' range or fixes them.", "At a charge of +1 the defect can capture a hole from the valence-band top, which frees 2.23 eV. The atoms then move, by 3.9 amu^½ Å in mass-weighted distance, and give 0.90 eV to phonons, so the emission peaks at 1.33 eV. Of that relaxation, 0.32 eV is the correction for the cell's size, mostly for the ions' polarisation beyond it. The motion and its forces are only those within the cell. By the forces that set off that motion, the phonons' mean energy is 73 meV. That makes the band 0.60 eV wide at half its height in the cold, and 0.64 eV at 300 K. The two states' parabolas cross 0.50 eV up, which is the classical barrier to capture without light. Any error in HSE06's gap passes into these energies. Stiff modes rule the phonons' mean energy, and far softer ones the atoms' motion, so that Huang–Rhys factor can't be trusted. This isn't the light of a transition within Mo's own d or f shells, which wasn't calculated. The hole is taken from its band's edge, though by this method it first traps itself in this crystal, by perhaps 0.29 eV, which would lower the zero-phonon line by as much. In our tests of an earlier version of this method in GaN, emission peaks were 0.15 to 0.9 eV too low, or 4 to 26% of its gap.", "Where Mo has a partly filled d or f shell, its levels are less sure, since r²SCAN misplaces such a shell. The spin isn't settled, since in the first supercell, with no unpaired electrons the charge of −4 lies only about 0.02 eV higher than with two. That near the conduction-band bottom, and at so high a charge, (−1/−4) may not lie in the gap at all, given the error of the correction for the cell's size. The search stops at a charge of −4, though the defect may have room for more electrons. So a level may be missing, and the formation energy too high where the Fermi level is high.", "O₂ is taken as no richer than at 1000 K and 1 bar, and all else is at 0 K. With the Fermi level less than 1.88 eV above the valence-band top, or less than 0.10 eV below the conduction-band bottom, its energy is below zero, so it would form until it had pushed the Fermi level back.", "The level (−1/−4) lies inside r²SCAN's own conduction band, and would leave the gap if it moved with that edge to HSE06's. The charge 0 is stable by only 0.09 eV, which is within this method's error, so it may not be stable at all. In such a compound of Pb, HSE06's gap may be too wide as well as too narrow, and the levels' depths err with it. The edges' error also passes into the formation energies of charged states, and of those with a shallow or localised carrier.", "The chemical potentials rest on energies at 0 K in r²SCAN, by our DFT code, of the elements, the host and any competing phases, each relaxed within its symmetry and searched for lower magnetic states in small cells. Those phases were picked from lists of known and predicted crystals by earlier calculations and learned potentials' estimates, so one may have been missed. Unmeasured cells that seem to be only the host with a little of the guest weren't counted.", "Only the nearest neighbours are listed, so longer bonds may be left out."], "on HSE06": ["Our DFT code then relaxed the perfect cell and ten of the defect's structures in HSE06, on the same lattice. The perfect cell's atoms moved by up to 0.05 Å, which gained 0.08 eV, and the defect's structures were given the same moves beforehand. The valence-band top and the gap of 3.92 eV are HSE06's by our DFT code for the crystal's own cell, whose atoms were relaxed likewise, but on a k-mesh and with its symmetry kept. That widened the gap by 0.07 eV.", "At each structure's end our DFT code searched for a lower electronic state, with the net spin free. The atoms were held in that search, so it can miss a state that is lower only once they have moved. For the states that count it found none more than 0.03 eV lower.", "With r²SCAN, VASP also relaxed the states that are stable or nearly so in a larger supercell, of 160 atoms whose images lie 14.4 Å apart, and corrected them likewise. That changed their energies by +0.06 eV at +2, +0.02 eV at +1, +0.02 eV at 0, +0.01 eV at −1, −0.01 eV at −2, −0.03 eV at −3 and −0.07 eV at −4. HSE06 wasn't run in that cell, and its energies at those charges are given the same changes. Any other charge takes the change of the nearest one that was repeated, or of that one's earlier structure where the larger cell chose another.", "As the Fermi level rises through the gap, the defect's charge goes from +2 to +1, then 0, then −1, then −3. (+2/+1) lies 2.02 eV above the valence-band top and 1.90 eV below the conduction-band bottom. (+1/0) lies 2.44 eV above the valence-band top and 1.49 eV below the conduction-band bottom. (0/−1) lies 2.62 eV above the valence-band top and 1.31 eV below the conduction-band bottom. (−1/−3) lies 3.72 eV above the valence-band top and 0.21 eV below the conduction-band bottom. It takes more than one electron at once (negative U), and there the charge −2 lies 0.34 eV higher.", "Counting from the valence-band top, the study from r²SCAN's energies, in HSE06's gap of 3.85 eV on r²SCAN's structure, has (+2/+1) at 2.23 eV; (+1/0) at 2.55 eV; (0/−1) at 2.73 eV; (−1/−4) at 3.75 eV.", "At a charge of +2, it has 6 O at 1.80 to 2.23 Å, where Zr had 6 O at 2.03 to 2.23 Å. At a charge of +1, with one unpaired electron and 73% of the atoms' spin on one Mo, it has 6 O at 1.80 to 2.11 Å, where Zr had 6 O at 2.03 to 2.23 Å. At a charge of 0, with two unpaired electrons and 78% of the atoms' spin on one Mo, it has 6 O at 1.95 to 2.13 Å, where Zr had 6 O at 2.03 to 2.23 Å. At a charge of −1, with three unpaired electrons and 79% of the atoms' spin on one Mo, it has 6 O at 2.10 to 2.15 Å, where Zr had 6 O at 2.03 to 2.23 Å. At a charge of −3, with three unpaired electrons and 77% of the atoms' spin on one Mo, it has 6 O at 2.07 to 2.21 Å, where Zr had 6 O at 2.03 to 2.23 Å, and one O atom has moved 1.2 Å off its site.", "The defect's own relaxation in HSE06 gained 0.04 eV at +2, 0.03 eV at +1, 0.02 eV at 0, 0.02 eV at −1, 0.05 eV at −2, 0.08 eV at −3 and 0.06 eV at −4.", "At a charge of +1 the defect can capture a hole from the valence-band top, which frees 2.02 eV. The atoms then move, by 4.6 amu^½ Å in mass-weighted distance, and give 1.00 eV to phonons, so the emission peaks at 1.02 eV. Of that relaxation, 0.32 eV is the correction for the cell's size, mostly for the ions' polarisation beyond it. The motion and its forces are only those within the cell. By the forces that set off that motion, the phonons' mean energy is 72 meV. That makes the band 0.63 eV wide at half its height in the cold, and 0.67 eV at 300 K. The two states' parabolas cross 0.26 eV up, which is the classical barrier to capture without light. Any error in HSE06's gap passes into these energies. Stiff modes rule the phonons' mean energy, and far softer ones the atoms' motion, so that Huang–Rhys factor can't be trusted. This isn't the light of a transition within Mo's own d or f shells, which wasn't calculated. This hybrid's light, as it's calculated here, wasn't checked against measurement.", "Where Mo has a partly filled d or f shell, its levels are less sure, since its starting structures and spins come from semilocal functionals, and a hybrid too can misplace such a shell. That near the conduction-band bottom, and at so high a charge, (−1/−3) may not lie in the gap at all, given the error of the correction for the cell's size.", "The charge 0 is stable by only 0.09 eV, which is within this method's error, so it may not be stable at all. In such a compound of Pb, HSE06's gap may be too wide as well as too narrow, and the levels' depths err with it.", "The search was cut short on the side of more negative charges, so one that isn't counted may be stable near the conduction band.", "Only the nearest neighbours are listed, so longer bonds may be left out."], "on DD-RSH-CAM": ["Our DFT code then relaxed the perfect cell and ten of the defect's structures in DD-RSH-CAM, on the same lattice. The perfect cell's atoms moved by up to 0.17 Å, which gained 0.35 eV, and the defect's structures were given the same moves beforehand. The valence-band top and the gap of 4.42 eV are DD-RSH-CAM's by our DFT code for the crystal's own cell, whose atoms were relaxed likewise, but on a k-mesh and with its symmetry kept. That widened the gap by 0.08 eV. DD-RSH-CAM's share of exact exchange falls from 100% at short range to 18% at long range, which is the inverse of the crystal's electronic permittivity, and is half way between at 0.4 Å. Where a band edge is made of d levels whose shell isn't full, DD-RSH-CAM's gap can be far too wide: by 1 to 3 eV in the monoxides from MnO to NiO (Liu et al., 2020, J. Phys.: Condens. Matter 32, 015502). In our tests it is 0.7 eV too wide in TiO₂, whose shell is empty, and in LiCoO₂, whose cobalt has no moment, it is 6.5 eV where HSE06 gives 4.2.", "At each structure's end our DFT code searched for a lower electronic state, with the net spin free. The atoms were held in that search, so it can miss a state that is lower only once they have moved. For the states that count it found none more than 0.03 eV lower.", "With r²SCAN, VASP also relaxed the states that are stable or nearly so in a larger supercell, of 160 atoms whose images lie 14.4 Å apart, and corrected them likewise. That changed their energies by +0.06 eV at +2, +0.02 eV at +1, +0.02 eV at 0, +0.01 eV at −1, −0.01 eV at −2, −0.03 eV at −3 and −0.07 eV at −4. DD-RSH-CAM wasn't run in that cell, and its energies at those charges are given the same changes. Any other charge takes the change of the nearest one that was repeated, or of that one's earlier structure where the larger cell chose another.", "Its levels in DD-RSH-CAM aren't settled, since the perfect crystal itself gains 0.34 eV in that hybrid, on r²SCAN's lattice, by the distortion that the defect sets off.", "Counting from the valence-band top, the study from r²SCAN's energies, in HSE06's gap of 3.9 eV, has (+2/+1) at 2.23 eV; (+1/0) at 2.55 eV; (0/−1) at 2.73 eV; (−1/−4) at 3.75 eV. That puts (+2/+1) 1.63 eV, (+1/0) 1.30 eV, (0/−1) 1.12 eV and (−1/−4) 0.11 eV below HSE06's conduction-band bottom.", "These further numbers aren't settled. By DD-RSH-CAM's own states, at +2, +1, 0, −1, −2, −3 and −4, (+2/+1) lies 1.97 eV below the conduction-band bottom, (+1/0) lies 1.77 eV below the conduction-band bottom, (0/−1) lies 1.68 eV below the conduction-band bottom and (−1/−3) lies 0.43 eV below the conduction-band bottom."]}, "run_times": ["HSE06 single point, with a search for lower states, in our DFT code (80 atoms): 17 s on one H100.", "HSE06 relaxation, with a search for lower states, in our DFT code (80 atoms): 17 s on one H200.", "HSE06 band edges of the host in our DFT code (40 atoms): 43 s on 16 vCPUs (AMD EPYC).", "HSE06 relaxation of the host's own cell in our DFT code (40 atoms): 519 s on 8 vCPUs (Intel Xeon).", "HSE06 band edges of the host in our DFT code (40 atoms): 272 s on 8 vCPUs (Intel Xeon).", "HSE06 relaxation, with a search for lower states, in our DFT code, 10 runs (80 atoms): 987 to 3,326 s each on 8 vCPUs (AMD EPYC, Intel Xeon).", "DD-RSH-CAM single point, with a search for lower states, in our DFT code (80 atoms): 790 s on 8 vCPUs (AMD EPYC).", "DD-RSH-CAM relaxation, with a search for lower states, in our DFT code, 12 runs (80 atoms): 965 to 22,961 s each on 8 vCPUs (AMD EPYC, Intel Xeon).", "DD-RSH-CAM band edges of the host in our DFT code (40 atoms): 105 s on 16 vCPUs (AMD EPYC).", "DD-RSH-CAM relaxation of the host's own cell in our DFT code (40 atoms): 431 s on 8 vCPUs (AMD EPYC).", "DD-RSH-CAM band edges of the host in our DFT code (40 atoms): 444 s on 8 vCPUs (Intel Xeon).", "HSE06 single point, with a search for lower states, in our DFT code (80 atoms): 226 s on 8 vCPUs (AMD EPYC).", "HSE06 single point of a reference in our DFT code, 2 runs (1 to 2 atoms): 21 to 41 s each on 8 vCPUs (AMD EPYC).", "r²SCAN single point, with a search for lower states, in our DFT code, 6 runs (80 atoms): 80 to 212 s each on 8 vCPUs (AMD EPYC, Intel Xeon).", "r²SCAN single point of a reference in our DFT code, 2 runs (1 to 2 atoms): 4 to 8 s each on 8 vCPUs (AMD EPYC).", "G₀W₀ of the host in our DFT code (40 atoms): 79 s on 16 vCPUs (AMD EPYC).", "G₀W₀ of a doped supercell in our DFT code (80 atoms): 91 s on 16 vCPUs (AMD EPYC)."]}